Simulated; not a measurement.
{"step": "SiHCl2* → SiHCl* + Cl*", "face": "HfSi(210)", "about": "Part of a network of reactions for the thermal atomic layer deposition of HfSi on itself. The slab was cut from the crystal at rev-vdW-DF2's lattice (a = 6.878, b = 3.778, c = 5.234 Å), and is 6.0 Å thick, with its lowest 42% of atoms held and Si outermost. In rev-vdW-DF2 it had the lowest surface energy of 39 endings of 9 low-index faces that aren't polar, each in its smallest cell, at chemical potentials midway between those of the film's equilibria with its two neighbouring solids. In rev-vdW-DF2's tests of this slab with Cl, CO and an adatom, a finer k-mesh than the energies' moved an energy of adsorption by up to 0.004 eV (0.2%), a wider cell (where the site was the same) by 0.009 eV (0.5%), and more held layers by 0.07 eV (4.1%), where the percentages are of those energies' mean size.", "method": "Plane-wave PAW DFT in our DFT code. rev-vdW-DF2 made the structures and vibrations, from starts that learned potentials proposed, and r²SCAN+rVV10, optB88-vdW and RPBE are single points on those structures. optB88-vdW is close kin to rev-vdW-DF2, so their agreement shows little, and RPBE has no dispersion, so it binds large fragments too weakly. A star marks what is adsorbed. Each fragment is alone in its cell on a clean face, where a film that grows is crowded and rough. Energies are electronic, with no zero-point energy unless they say so. The slab is Hf24Si24, with its lowest 20 atoms held, in a cell of 1.07 nm² by 22.5 Å, with a dipole correction. Its k-mesh is 2×2 shifted for structures and 3×3 for energies, which are extrapolated from a Gaussian smearing of 0.2 eV. Each energy had a search for lower electronic states. rev-vdW-DF2's also tested for a magnet, and the other methods have spin only where it found one. Wavenumbers are with the slab held still, so by the reduced mass the stretch of a bond to one of its atoms is too low, by up to about half where that atom is much the lighter. Reactants and products are each at their lowest found, and apart, from runs that aren't among those timed here. Atoms count as bonded within 1.22 times the sum of their covalent radii plus 0.1 Å, and hollows of different stacking aren't told apart.", "search": "The learned potential PET-MAD began 18 scans and 40 guesses with the bonds half made, and refined the lowest, which it also tried at 24 other places. Another learned potential climbed from 32 copies of the lowest tops. DFT tried 4 of the lowest paths, and a lower one may exist. Moves between sites and conformers are taken to be faster than the step. One calculator jumped between all these structures, which is the likely cause of any warning on its trajectory's energy.", "known_errors": ["Against 15 barriers of small molecules on Ru, Rh, Ir and NiAl, derived from measurements (three are those of functionals that match molecular beams, one of them RPBE), the mean absolute error was 0.41 eV (46% of the mean size) in rev-vdW-DF2, 0.50 (55%) in r²SCAN+rVV10, 0.35 (39%) in optB88-vdW and 0.16 (18%) in RPBE. On average rev-vdW-DF2 put the 7 from the gas 0.56 eV (77%) too low, the 5 splittings on the surface 0.29 eV (31%) too low and the 3 recombinations 0.28 eV (22%) too high. In rev-vdW-DF2, 29 differences between them of over 0.2 eV (0.87 on average) were 58% off, and 86% had the right sign. So rev-vdW-DF2 missed our pass mark (0.2 eV and 25%, with differences under 50% off and 85% right in sign). RPBE met it. Trends between faces are barely tested. No measured case had a halogen, a precursor or a large ligand, or was on Mo or a silicide.", "A random 162 steps were searched again on PET-MAD alone, about three times as hard and from another seed. In rev-vdW-DF2 its top was over 0.1 eV lower (about 14% of a typical barrier) in 24, and that much higher in 11. Only 10 of the lower ones were converged saddles that lead to the products, and those were at most 0.5 eV lower.", "As a test of the program alone, VASP made r²SCAN+rVV10 single points on the same structures for 1099 steps of smaller fragments without spin. Its barriers differed from our DFT code's by a mean 0.004 eV (0.6% of their mean size), and by at most 0.03."], "outcome": "The top is a saddle that was converged on DFT's forces, with a negative curvature along its mode. DFT relaxations from its two sides gave the structures before and after it. Those could stop at 0.05 eV/Å, so either may be a shelf and no true minimum.", "top_above_the_reactants_eV": {"rev-vdW-DF2": 0.11, "r²SCAN+rVV10": 0.16, "optB88-vdW": 0.1, "RPBE": 0.12, "range": "0.06 eV, 49% of their mean size (0.06 eV without RPBE)"}, "reaction_energy_eV": {"rev-vdW-DF2": -0.3, "r²SCAN+rVV10": -0.34, "optB88-vdW": -0.32, "RPBE": -0.41, "range": "0.11 eV, 32% of their mean size (0.04 eV without RPBE)", "signs": "agree"}, "rates": {"about": "By transition-state theory, at kT/h over the highest in free energy of the top and the two sides, with no tunnelling, diffusion or count of equivalent paths. Where two fragments meet, a constant is per site, and is to be multiplied by both coverages. The adsorbate's atoms vibrate harmonically on a rigid slab, with imaginary modes and those under 50 cm⁻¹ raised to that, which understates the entropy of what is loosely bound.", "°C": [200, 300, 400], "forward": {"rev-vdW-DF2_zero_point_change_to_the_top_eV": -0.02, "rev-vdW-DF2_prefactor_over_the_top_at_300_°C_per_s": "6.1e+12", "log10_rate_constant_per_s": {"rev-vdW-DF2": [11.8, 12.0, 12.1], "r²SCAN+rVV10": [11.3, 11.6, 11.8], "optB88-vdW": [11.9, 12.1, 12.2], "RPBE": [11.7, 11.9, 12.1], "range": [0.6, 0.5, 0.4], "range_without_RPBE": [0.6, 0.5, 0.4]}}, "backward": {"rev-vdW-DF2_zero_point_change_to_the_top_eV": -0.01, "rev-vdW-DF2_prefactor_over_the_top_at_300_°C_per_s": "3.0e+12", "log10_rate_constant_per_s": {"rev-vdW-DF2": [8.1, 8.9, 9.4], "r²SCAN+rVV10": [7.2, 8.2, 8.8], "optB88-vdW": [8.0, 8.8, 9.4], "RPBE": [6.9, 7.9, 8.6], "range": [1.2, 1.0, 0.8], "range_without_RPBE": [0.9, 0.7, 0.6]}}}, "in_rev-vdW-DF2": {"apart": {"SiHCl2*": "Cl to 1 Hf (×2); Si to 1 Hf", "Cl*": "Cl to 1 Hf", "SiHCl*": "Si to 2 Hf and 1 Si; Cl to 1 Hf"}, "along_the_path": {"before": {"eV_against_the_top_on_the_structures_mesh": -0.12, "parting_Cl1–Si2_Å": 2.28, "bonded": "Cl to 1 Hf (×2); Si to 1 Hf"}, "top": {"eV_against_the_top_on_the_structures_mesh": 0.0, "parting_Cl1–Si2_Å": 2.78, "bonded": "Cl to 1 Hf (×2); Si to 2 Hf"}, "after": {"eV_against_the_top_on_the_structures_mesh": -0.43, "parting_Cl1–Si2_Å": 4.47, "bonded": "Cl to 1 Hf (×2); Si to 2 Hf and 1 Si"}}, "at_the_top": {"bonds_to_the_slab_Å": {"Cl1–Hf(s)": [2.51], "Si2–Hf(s)": [2.56, 3.26], "Cl4–Hf(s)": [2.62]}, "own_bonds_Å": {"Si2–H3": 1.51, "Si2–Cl4": 2.27}, "bader_charge_e": -0.92, "bader_charges_e": {"Cl1": -0.65, "Si2": 1.05, "H3": -0.61, "Cl4": -0.71}, "work_function_eV": {"clean": 4.4, "with_it": 4.76}, "d_band_centre_of_the_bonded_atoms_when_clean_eV": 1.4, "largest_move_of_a_slab_atom_Å": 0.27, "wavenumbers_cm-1": "142i 58 83 90 120 185 232 262 334 480 724 2062", "structure_Å": "Cl1 0.00 0.00 2.24; Si2 0.21 2.69 1.60; H3 0.75 3.12 2.94; Cl4 -1.93 3.10 2.21; Hf(s) 0.19 -0.66 -0.18; Hf(s) 0.83 2.57 -0.89; Hf(s) -2.16 3.91 -0.27"}}, "run_times": ["a search for a fragment's poses with the learned potential PET-MAD (52 atoms): 383 s on 16 vCPUs (Intel Xeon).", "a search for a step's saddles with the learned potential PET-MAD (52 atoms): 332 s on 16 vCPUs (Intel Xeon).", "rev-vdW-DF2 search for a saddle and its ends in our DFT code, with the learned potential PET-MAD choosing the steps, 2 runs (52 atoms): 657 to 1,049 s each on 16 vCPUs (Intel Xeon).", "rev-vdW-DF2 relaxation of a slab in our DFT code (48 atoms): 69 s on 16 vCPUs (Intel Xeon).", "rev-vdW-DF2 single point on a slab in our DFT code, with a search for lower electronic states, 3 runs (48 to 52 atoms): 25 to 601 s each on 16 vCPUs (Intel Xeon).", "r²SCAN+rVV10 single point on a slab in our DFT code, with a search for lower electronic states, 2 runs (48 to 52 atoms): 90 to 209 s each on 16 vCPUs (AMD EPYC, Intel Xeon).", "optB88-vdW single point on a slab in our DFT code, with a search for lower electronic states, 2 runs (48 to 52 atoms): 39 to 50 s each on 16 vCPUs (AMD EPYC).", "RPBE single point on a slab in our DFT code, with a search for lower electronic states, 2 runs (48 to 52 atoms): 24 to 36 s each on 16 vCPUs (AMD EPYC).", "searches for saddles and their ends with a learned potential, and not DFT (52 atoms): 18 s on one shared H100.", "rev-vdW-DF2 force constants of an adsorbate by finite differences in our DFT code (52 atoms): 404 s on 16 vCPUs (Intel Xeon)."]}